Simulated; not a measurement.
{"defect": "a vacancy of N", "passivant": "O", "place": "1.2 Å into the amorphous Si₃N₄ from interface 1, the Ga face, (0001), of GaN under Si₃N₄", "stack": "Si₃N₄ on the polar faces of GaN", "series": ["the passivants of one N vacancy (at N253, a vacancy of N) in a stack of Si₃N₄ on the polar faces of GaN, by the passivant", "O at the N vacancy of amorphous Si₃N₄ in a stack of Si₃N₄ on the polar faces of GaN, by its depth at interface 1, the Ga face, (0001), of GaN under Si₃N₄", "O, at the vacancy that N253 leaves in a stack of Si₃N₄ on the polar faces of Al₀.₂₅Ga₀.₇₅N, and in stacks of the same bonding, by the channel's share of Al"], "model": "The clean cell has 292 atoms and is 11.5 × 11.5 Å in the plane. It repeats 12 Å of GaN and 11 Å of amorphous Si₃N₄, with no vacuum. In the plane the GaN has r²SCAN's lattice constant (a = 3.184 Å). The film is one small network of about 3.0 g/cm³, which stands in for the glass. 10% of its atoms are H, which its band edges and permittivity leave out. Interface 1 has 13 Ga–N bonds to the film. Interface 2 has seven N–Si bonds to the film, with three threefold N atoms left unbonded to it. Both faces' bonding was chosen by counting electrons, to fill every bond and to offset the crystal's polarisation. In r²SCAN the highest filled level, which lies mostly on N in the film, is 0.4 eV over the channel's valence edge. The cell has one twofold N atom, five fourfold N atoms and one fivefold Si atom. The cell is one of 48 networks that were annealed by switching bonds under a model of springs, with 21 H atoms on chosen sorts of site. The learned potential PET-MAD relaxed the lowest, and r²SCAN chose among eight for a low energy, a clean gap, a small field in the channel and a usual density. The cell was aged until 47 anneals and pushes with PET-MAD proposed nothing that r²SCAN put 0.01 eV lower. r²SCAN then relaxed its atoms and its period. A real interface has many local structures, and this is only one.", "method": "Plane-wave PAW DFT in our DFT code, with waves that fade out about a cutoff of 510 eV and end at 561, the one k-point (¼, ¼, ¼) and 0.01 eV of Gaussian smearing. The meta-GGA r²SCAN and the screened hybrid HSE06 each relaxed all the atoms, at a fixed lattice. The learned potential PET-MAD, which knows no charge, relaxed 72 starts of the bare defect and 52 with the passivant, and proposed their forms. Rough neutral single points, and then the relaxed states' orbitals, suggested which charges could be stable with the Fermi level between about 0.0 and 4.8 eV on HSE06's scale below. No charge past ±4 was tried, nor past ±2 in a cell that differs from the clean one only by an O atom or an added H. r²SCAN relaxed the likeliest forms, and any that were built by rule, with the charge +3, +2, +1, 0, −1, −2, −3 or −4 when bare and +1 or 0 with the passivant. In each charge that the bare defect or the passivated one held, it also relaxed any new form among the lowest two that another learned potential found from those forms and 32 or more distortions. For the bare and the passivated defect that search had two rounds, whose starts and forms are counted together, repeats included. The second had more and other distortions, and handed up to twice as many forms to r²SCAN. HSE06 relaxed the lowest of them, and further starts. Each charge's lowest state was then solved again with a free spin and a search for lower electronic states. A charge counts only if it stays at the defect, and its periodic images are removed by this study's own solution of Komsa and Pasquarello's model for layered dielectrics. The single points are only of the charges that HSE06 holds. So small a cell can't show a shallow level. A layer's band edges are calculated apart, in the same functional on a k-mesh, and lined up by the potential at its inner atoms. They are the bulk material's, and lack a thin layer's confinement, though a monolayer's are those of the lone sheet. A crystal's have r²SCAN's shift from spin–orbit coupling, which nothing else has, and a glass's lie in the tails of its bands. No energy has vibrations or temperature.", "known_errors": "Against 10 measured activation energies of H₂'s reaction with dangling bonds and of the H's loss, with zero-point terms, HSE06 was 0.35 eV off on average (16% of their size). That missed our marks, but beat predicting no change between like cases. The others' mean misses were: HISS 0.36 eV (17%), r²SCAN 0.39 eV (18%). At the Si and Ge of a channel, its barriers counted from H₂ in the gas were on average 0.33 eV too low (21%), and its energies to free an H atom 0.48 eV too high (18%). Some of the measured barriers count from H₂ dissolved in the oxide, which could move that first error by 0.1 eV (6%) either way. Those are all in Si, SiGe, SiC or SiO₂, and no other material's, passivant's or step's energy was checked. r²SCAN's anharmonic X–H stretches were on average 2.6% from 12 measured ones, some of them on free surfaces. That failed our check, as it did no better between like cases than predicting no change. Against 10 measured levels of dangling bonds at Si and SiC under SiO₂, HSE06 was 0.58 eV off on average (28% of the gap). That failed our check, as it did no better between like cases than predicting no change. On Si its +1/0 levels were on average 0.31 eV too low (28%), and its 0/−1 levels 0.13 eV too high (12%). On SiC those of a C adatom over a second-layer C, which may not be the measured centre, were 2.01 eV too high (62%). On the hollow site, which was tried afterwards, its +1/0 level was 0.43 eV too low (13%), and its 0/−1 level 0.92 eV too high (28%). Against 46 measured levels of main-group defects in bulk crystals, placed in the middle of such stacks' channels, HSE06 gave a value for 43, and was 0.13 eV off on average (7% of the gap). That missed our marks, but beat predicting no change between like cases. Against 24 measured levels of transition metals placed likewise, HSE06 was 0.18 eV off on average (13% of the gap). That passed our check. Against 9 measured levels in insulators, which are less surely assigned, HSE06 gave a value for 7, and was 0.54 eV off on average (8% of the insulator's calculated gap), mostly too low. That missed our marks, but beat predicting no change between like cases. Against 36 measured valence offsets at insulators, HSE06 was 0.73 eV off on average (36% of their size), mostly too low. That missed our marks, but beat predicting no change between like cases. HSE06's isotropic hyperfine couplings were a median of 22% from 9 measured ones. That missed our marks, but beat predicting no change between like cases. This stack's HSE06 barrier for holes from amorphous Si₃N₄ into GaN, at its (0001) face, is 0.10 eV (23%) over the median of 4 laboratories' measurements, which span 1.6 eV. This stack's HSE06 barrier for holes from GaN into amorphous Si₃N₄, at its (000-1) face, is 0.51 eV (11% of the latter layer's calculated gap) under the median of 2 laboratories' measurements. At the nitride's K centre (a dangling bond on Si with three N behind it), HSE06 had the neutral's spin on that Si, as measured, at 6 of 6 sites, and the measured negative U at 2 of 6 sites (with no value at 1). The mean of its two levels was 1.22 eV too low (27% of the gap). This is no independent check. A 4×4 k-mesh moved r²SCAN's formation energies of seven defects by up to 0.03 eV (about 1%) in a stack on Si that is 12 Å wide, and a Si vacancy's by 0.18 eV (about 5%) in one of 11 Å. The search for forms had one round unless the method says two, and it can miss a lower one, above all in a glass. After one round, a harder search put some charge over 0.1 eV lower in r²SCAN in 18 of 70 random defects, by 0.55 eV on average (19% of those formation energies) and up to 1.3. After two, a third round did so in 8 of 50 others, by 0.47 eV on average (23% of those formation energies) and up to 1.0. A state with fewer than two unpaired electrons had our DFT code's light search for lower electronic states, and its standard one lowered none of 180 such states. In 139 defects, VASP's r²SCAN levels on the same structures differed by 0.02 eV on average (0.8% of the first layer's HSE06 gap). In 73 cases drawn at random, a wider search from another seed found a passivated form over 0.1 eV lower in r²SCAN for 21, by up to 3.44 eV (74% of its binding energy). In 69 cases, VASP's r²SCAN binding energy on the same structures differed by 0.03 eV on average (0.5%).", "notes": ["In HSE06 the valence band of amorphous Si₃N₄ reaches into the gap of GaN, to 0.50 eV, so a level or a Fermi level under that lies in that band.", "Bare: The defect may have further levels in its own layer's wider gap, since a charge whose orbital lies in the bands of GaN can't be kept on it here.", "Bare: A level within about 1 eV of an edge of amorphous Si₃N₄ may be that of a carrier which the glass traps by itself, beside the defect.", "With the passivant: Other charges were tried only in r²SCAN, which gave none that HSE06 took up. This cell can't show a shallow level.", "With the passivant: The defect may have further levels in its own layer's wider gap, since a charge whose orbital lies in the bands of GaN can't be kept on it here."], "conventions": "Edges, levels and orbitals count from each functional's own valence edge of GaN, where that layer comes nearest to the bare defect. A built-in field makes that edge vary with depth, which moves any energy that changes the charge. A binding energy is what it takes to remove the passivant, and a reaction energy is negative where passivation gives energy off. An energy at an edge or at mid-gap has the Fermi level there in GaN, and each defect in its lowest held charge. Atoms keep their numbers in the clean stack, added ones follow those, and z runs across the layers. Each near atom is at its periodic image nearest the defect, so a bond may cross the cell's edge. An IAO charge is an atom's charge in our DFT code's intrinsic atomic orbitals.", "band_edges_eV": {"HSE06": {"GaN": {"valence": 0.0, "conduction": 3.21}, "amorphous Si₃N₄": {"valence": 0.5, "conduction": 4.94}}, "HISS": {"GaN": {"valence": 0.0, "conduction": 4.06}, "amorphous Si₃N₄": {"valence": 0.4, "conduction": 5.68}}, "TASK": {"GaN": {"valence": 0.0, "conduction": 3.11}, "amorphous Si₃N₄": {"valence": 0.57, "conduction": 5.08}}, "r²SCAN": {"GaN": {"valence": 0.0, "conduction": 2.36}, "amorphous Si₃N₄": {"valence": 0.56, "conduction": 4.12}}, "G₀W₀ from HSE06, in the bulk crystal, on HSE06's scale, with no like correction to the defect's levels": {"known_error": "G₀W₀'s edges aren't shown to be better than the hybrids'. It has no vertex terms or vibrations, its gap of Si is 1.41 eV, or 26% over the 1.12 measured at room temperature, and a start from r²SCAN made seven crystals' gaps 6 to 15% narrower.", "GaN": {"valence": -0.8, "conduction": 3.11}}}, "binding_energy_eV": {"against a free O atom": {"with both in charge +1": {"HSE06": 8.7, "HISS": 9.07, "r²SCAN": 8.92}, "at the valence edge": {"HSE06": 6.99, "HISS": 6.56, "r²SCAN": 8.42}, "at mid-gap": {"HSE06": 8.7, "HISS": 9.07, "r²SCAN": 8.92}, "at the conduction edge": {"HSE06": 7.89, "HISS": 7.47, "r²SCAN": 8.63}}}, "reaction_energy_at_mid-gap_eV": {"exchanging atoms with O₂ molecules": {"HSE06": -5.99, "HISS": -6.54, "r²SCAN": -6.09}, "from H₂O, giving off H₂": {"HSE06": -3.37, "HISS": -3.78, "r²SCAN": -3.61}}, "effect on the gap of GaN": {"bare, it has a deep level in the gap; with the passivant, it has the charge +1 across the gap, as a fixed charge or an ionised donor": ["HSE06", "HISS", "r²SCAN"]}, "lowest_held_charges_as_the_Fermi_level_rises_through_that_gap": {"bare": {"HSE06": ["+3", "+1", "0", "−1"], "HISS": ["+3", "+1", "0", "−1"], "TASK": ["+3", "+1", "0", "−1"], "r²SCAN": ["+3", "+1", "0", "−1"]}, "passivated": {"HSE06": ["+1"], "HISS": ["+1"], "r²SCAN": ["+1"]}}, "charge_transition_levels_eV": {"bare": {"+3/+2, which are never the lowest together in HSE06": {"HSE06": 1.16, "HISS": 1.6, "TASK": 0.62, "r²SCAN": 0.5}, "+3/+1": {"HSE06": 0.86, "HISS": 1.26, "TASK": 0.3, "r²SCAN": 0.25}, "+2/+1, which are never the lowest together in HSE06": {"HSE06": 0.56, "HISS": 0.92, "TASK": -0.02, "r²SCAN": -0.01}, "+1/0": {"HSE06": 2.71, "HISS": 3.15, "TASK": 2.38, "r²SCAN": 2.13}, "0/−1": {"HSE06": 2.89, "HISS": 3.35, "TASK": 2.46, "r²SCAN": 2.31}}, "passivated": "No deep level was found."}, "agreement_of_the_functionals": {"spread_of_the_binding_energy_at_mid-gap": "0.37 eV, or 4% of HSE06's binding energy", "all_give_the_reaction_with_the_elements_one_sign": true, "all_give_one_effect_on_the_gap": true}, "bare_at_mid-gap_in_HSE06": [{"charge": "+1", "net_spin_moment_mu_B": 0, "atoms": [{"atom": "Si211", "bonds_angstrom": {"N276": 1.698, "N275": 1.735, "N151": 1.791}, "bond_angles_degrees": [110.1, 110.7, 115.5], "iao_charge": 1.22, "iao_charge_in_the_clean_stack": 1.47}, {"atom": "Si198", "bonds_angstrom": {"N243": 1.707, "N238": 1.724, "N262": 1.749}, "bond_angles_degrees": [103.1, 106.7, 125.3], "iao_charge": 1.23, "iao_charge_in_the_clean_stack": 1.47}, {"atom": "Ga149", "bonds_angstrom": {"N135": 1.946, "N133": 1.954, "N123": 1.958}, "bond_angles_degrees": [106.2, 109.8, 110.7], "iao_charge": 0.58, "iao_charge_in_the_clean_stack": 0.84}], "distances_across_the_defect_angstrom": {"Si198–Ga149": 2.87, "Si211–Ga149": 2.91, "Si211–Si198": 3.05}, "largest_move_of_a_host_atom_angstrom": {"within 5 Å": 0.14, "beyond": 0.04}, "localised_orbitals": [{"eV": 3.34, "spin": "both", "filling": 0.0, "share_on_the_near_atoms": 0.83, "largest_shares": {"Si211": 0.26, "Si198": 0.21, "Ga149": 0.09, "N276": 0.07}}, {"eV": 4.19, "spin": "both", "filling": 0.0, "share_on_the_near_atoms": 0.4, "largest_shares": {"Ga149": 0.1, "Si198": 0.08, "Si211": 0.05, "N135": 0.04}}], "included_correction_for_periodic_images_eV": 0.12}], "passivated_in_HSE06": [{"charge": "+1", "net_spin_moment_mu_B": 0, "atoms": [{"atom": "O293", "bonds_angstrom": {"Si211": 1.746, "Si198": 1.755, "Ga149": 2.028}, "bond_angles_degrees": [111.7, 112.0, 119.1], "iao_charge": -0.81}], "new_bonds_angstrom": {"Ga149–O293": 2.03, "Si198–O293": 1.75, "Si211–O293": 1.75}, "largest_move_of_a_host_atom_angstrom": {"within 5 Å": 0.11, "beyond": 0.03}, "included_correction_for_periodic_images_eV": 0.12, "near_atoms_angstrom": {"O293": [0.0, 0.0, 0.0], "Si211": [1.32, -0.95, 0.65], "Si198": [-1.64, -0.34, 0.53], "Ga149": [0.11, 0.18, -2.02], "N151": [0.82, -2.52, -0.06], "N262": [-1.49, 0.16, 2.19], "N243": [-1.86, -1.94, -0.02], "N275": [1.1, -0.93, 2.36], "N276": [2.87, -0.56, 0.09], "N238": [-2.99, 0.55, -0.05], "N133": [-1.63, -0.34, -2.59], "N135": [0.57, 2.01, -2.27], "N123": [1.44, -1.09, -2.57], "Si225": [-0.18, -0.13, 3.27], "Si208": [-0.82, -3.16, 0.44], "H156": [-0.66, 3.27, 0.86], "H152": [1.48, -3.19, 0.37]}}], "charges_tried_and_not_held_with_the_passivant": {"r²SCAN": {"0": "an electron lay in the stack's own empty states, wholly or in part"}}, "run_times": ["r²SCAN relaxation in our DFT code, 35 runs (291 to 292 atoms): 60 to 1,268 s each on 16 vCPUs (AMD EPYC, Intel Xeon).", "search of the defect's forms with the learned potential PET-MAD, 4 runs (291 to 292 atoms): 197 to 704 s each on 16 vCPUs (AMD EPYC, Intel Xeon).", "r²SCAN single point with a search for lower states in our DFT code, 7 runs (291 to 292 atoms): 124 to 304 s each on 16 vCPUs (AMD EPYC, Intel Xeon).", "r²SCAN rough single points on the proposed forms in our DFT code, 5 runs (291 to 292 atoms): 73 to 154 s each on 16 vCPUs (AMD EPYC, Intel Xeon).", "relaxations with a learned potential, and not DFT, 12 runs (291 to 292 atoms): 4 to 21 s each on one shared H100.", "HSE06 relaxation in our DFT code, 5 runs (291 to 292 atoms): 331 to 752 s each on 16 vCPUs (AMD EPYC, Intel Xeon).", "HSE06 single point with a search for lower states in our DFT code (292 atoms): 599 s on 32 vCPUs (AMD EPYC).", "HSE06 relaxation in our DFT code, 4 runs (291 atoms): 24 to 31 s each on one H200.", "HSE06 single point with a search for lower states in our DFT code, 5 runs (291 atoms): 36 to 48 s each on one H200.", "HISS single point with a search for lower states in our DFT code, 5 runs (291 atoms): 49 to 68 s each on one H200.", "HISS single point with a search for lower states in our DFT code (292 atoms): 620 s on 32 vCPUs (AMD EPYC).", "TASK single point with a search for lower states in our DFT code, 6 runs (291 to 292 atoms): 135 to 357 s each on 16 vCPUs (AMD EPYC, Intel Xeon).", "r²SCAN relaxation in our DFT code, 5 runs (292 atoms): 13 to 17 s each on one H100.", "r²SCAN single point with a search for lower states in our DFT code (292 atoms): 17 s on one H100.", "HSE06 relaxation in our DFT code (292 atoms): 19 s on one H100.", "HSE06 single point with a search for lower states in our DFT code (292 atoms): 39 s on one H100.", "HISS single point with a search for lower states in our DFT code (292 atoms): 52 s on one H100."]}